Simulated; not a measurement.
{"formula": "Ba2LuFeO6", "space_group": "Fm-3m", "property": "altermagnetism and spin splitting", "method": {"name": "r²SCAN+U (U = 2.5 eV on Fe)", "program": "dft", "known_error": "Its classing of a given order agreed with a second analysis for all 137 antiferromagnets in our tests, so it is as sure as the calculated order and structure."}, "notes": ["In the calculated order, spins are opposed in half of the Fe–Fe pairs at 5.75 Å and in all at 8.14 Å. The real crystal's pattern can be another.", "The remaining notes are on the crystal's structure and ground state.", "In our tests on oxides, the gap in r²SCAN with a U missed measured ones by 0.5 eV on average, and was about as often too wide as too narrow.", "r²SCAN+U can choose the wrong magnetic order, or give one to a crystal that really has none."], "structure": {"cell": {"a": 8.135}, "sites": [["Ba", "8c", 0.25, 0.25, 0.25], ["Lu", "4a", 0, 0, 0], ["Fe", "4b", 0.5, 0.5, 0.5], ["O", "24e", 0.2679, 0, 0]], "relaxed_in": "r²SCAN+U (U = 2.5 eV on Fe)", "starting_structure": "a calculated one from the Alexandria database"}, "values": {"is_altermagnet": false, "largest_spin_moment_within_a_sphere_μB": 2.79}, "ground_state": {"method": "r²SCAN+U", "program": "dft", "energy_above_hull_meV_per_atom": 6, "magnetic_order": "antiferromagnetic"}, "notes_on_the_results": {"notes": ["It isn't an altermagnet, since a translation takes one spin's atoms to the other's, which makes the two spins' bands the same at every k-point. None of the orders that were searched is one."]}}